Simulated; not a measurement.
{"formula": "SrCuGa2Al", "space_group": "I-4m2", "property": "relaxed structure and formation energy", "method": {"name": "r²SCAN", "program": "dft", "known_error": "On alloys and other crystals with few anions or none in our tests, it missed measured formation enthalpies by 0.05 eV per atom and volumes by 1.5% on average. Its competing phases and elements may have used any of our builds. Put on one zero, their energies agreed within 0.13 meV per atom in nine of ten, but about one magnetic run in fifty ended in another state."}, "notes": ["A learned potential took the relaxation's first steps, and DFT finished it. No distortion of lower symmetry was looked for, except any that an order of spins or orbitals brings, so the crystal may be unstable against one.", "The hull is built from a list of measured and predicted phases of these elements, in the same method. Most of those were relaxed by a learned potential and then loosely by DFT, which in a few left the potential's cell as it was.", "In our tests the cohesive energies of 22 transition metals missed by 0.4 eV per atom on average, and a compound carries its elements' errors in proportion.", "The states at the Fermi level are averaged over about 0.1 eV.", "The formation energy is relative to fcc Sr (ferromagnetic in r²SCAN, unlike the real metal; the moments lower that metal by about 8 meV per Sr atom), fcc Cu, α-Ga and fcc Al.", "Our list of phases has no other structure of this formula, so none was compared."], "structure": {"cell": {"a": 4.255, "c": 10.892}, "sites": [["Sr", "2a", 0, 0, 0], ["Cu", "2c", 0, 0.5, 0.25], ["Ga", "4e", 0, 0, 0.3807], ["Al", "2d", 0, 0.5, 0.75]], "relaxed_in": "r²SCAN", "before_relaxation": {"source": "a calculated one from the Alexandria database", "space_group": "I-4m2", "cell": {"a": 4.275, "c": 11.067}, "sites": [["Sr", "2a", 0, 0, 0], ["Cu", "2c", 0, 0.5, 0.25], ["Ga", "4e", 0, 0, 0.3813], ["Al", "2d", 0, 0.5, 0.75]]}}, "values": {"formation_energy_eV_per_atom": -0.397, "energy_above_hull_meV_per_atom": 75, "cohesive_energy_eV_per_atom": 3.39, "band_gap_eV": 0.0, "states_at_fermi_level_per_eV_per_atom": 0.32, "unenhanced_sommerfeld_coefficient_mJ_per_K2_per_mol_of_atoms": 0.76, "density_g_per_cm3": 5.35, "volume_Å3_per_atom": 19.72, "magnetic_order": "none", "dimensions_of_bonding": 3, "is_polar": false, "nearest_neighbours_Å": {"Cu–Ga": 2.56, "Ga–Al": 2.56, "Sr–Ga": 3.28}, "neighbours": {"Sr": "8 Ga at 3.28 Å, 4 Cu at 3.46 Å and 4 Al at 3.46 Å", "Cu": "4 Ga at 2.56 Å, 4 Al at 3.01 Å and 4 Sr at 3.46 Å [distorted cuboctahedron]", "Ga": "2 Cu at 2.56 Å, 2 Al at 2.56 Å, 1 Ga at 2.60 Å and 4 Sr at 3.28 Å", "Al": "4 Ga at 2.56 Å, 4 Cu at 3.01 Å and 4 Sr at 3.46 Å [distorted cuboctahedron]"}, "lowest_mixture_of_other_formulas": [{"formula": "SrCu7Al6", "space_group": "Cmcm", "share_of_atoms": 0.4, "formation_energy_eV_per_atom": -0.351, "structure_is_by_analogy": true}, {"formula": "SrGa2", "space_group": "P6/mmm", "share_of_atoms": 0.386, "formation_energy_eV_per_atom": -0.602, "structure_is_from": "the Materials Project"}, {"formula": "SrGa4", "space_group": "I4/mmm", "share_of_atoms": 0.143, "formation_energy_eV_per_atom": -0.479, "structure_is_from": "the Materials Project"}, {"formula": "SrGa2Al2", "space_group": "I4/mmm", "share_of_atoms": 0.071, "formation_energy_eV_per_atom": -0.433, "structure_is_from": "the Materials Project"}], "energy_above_that_mixture_meV_per_atom": 75}, "notes_on_the_results": {"notes": ["No moments survive from a start with parallel spins."]}, "run_times": {"relaxation_and_ground_state": ["The learned potential PET-MAD, first guess at the structure, which DFT may not use (5 atoms): 13 s on 4 vCPUs (AMD EPYC).", "r²SCAN single point, 4 runs (5 atoms): from 4 s (400 k-points, light settings) to 11 s (128 k-points, spin-polarised) on 4 vCPUs (AMD EPYC), summing to 27 s.", "r²SCAN relaxation (5 atoms, 400 k-points, 5 steps): 8 s on 4 vCPUs (AMD EPYC).", "r²SCAN single point with band energies (5 atoms, 512 k-points, bands at 187 k-points): 23 s on 4 vCPUs (AMD EPYC).", "Together these used 4.7 vCPU-minutes."]}}